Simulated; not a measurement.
{"series": "Knocking Hf, kicked with all its shared ligands, off bare monoclinic HfO₂(-111), along the normal, after a modification (O replaced by 2 Br)", "what_changes": "the coverage, and with it the site", "about": "These values are gathered from the members' own records, and the series may have further members that aren't given here. A pair of members is compared in the methods that have both. The methods disagree on it if two put it in opposite orders, each by more than any stated margin, and it's otherwise too close to tell if one is within that margin. Signs are counted likewise. A percentage is null where the mean size is within the margin. Agreement between methods doesn't show that they're right.", "quantities": [{"quantity": "the least kick that takes it off, in eV", "methods_and_checks": ["Molecular dynamics in r²SCAN in VASP, on few k-points, with each threshold found to within 3%. Where surfaces are compared, each has one site, chosen for its few bonds to the host, and beside a foreign atom if any is. It needn't be the easiest site. A group's atoms all get the same velocity, and the threshold for a recoil of just one of them could be quite different. A sample was searched again in other functionals. Three thresholds in r²SCAN were checked against electron-beam damage. A threshold's largest part is the energy to free an atom, which was checked by 24 elements' cohesive energies, without zero-point or spin–orbit terms. In r²SCAN those are a mean of 0.36 eV (6%) off, and the differences between elements 0.51 eV (25%), of which 94% have the right sign. The three thresholds meet the marks that were set beforehand, and those differences miss theirs, of 20%. Neither check has a surface of this sort, so it's unchecked."], "members": [{"member": "1 in the cell, or 0.8 per nm²: HfBr₂ from atom 96, with 8 bonds to Hf and O", "note": "HfBr₂O leaves. After a weaker kick it comes back while moving fast sideways, and might then bounce off. Its own record lists doubts.", "r²SCAN": 17.4}, {"member": "4 in the cell, or 3.1 per nm²: HfBr₂ from atom 97, with 7 bonds to Hf and O", "note": "HfBr₃O leaves. Its own record lists doubts.", "r²SCAN": 30.0}, {"member": "7 in the cell, or 5.3 per nm²: HfBr₄ from atom 87, with 4 bonds to Br, Hf and O", "note": "Its own record lists doubts.", "r²SCAN": 10.4}]}, {"quantity": "the frozen removal energy, in eV", "methods_and_checks": ["In VASP, on few k-points. The energy to take the kicked atoms far away with every atom frozen, theirs and the slab's, as single points on the r²SCAN structure. The slab and the free atoms are each neutral, and each the lowest that a few starting spins led to. The other methods start from r²SCAN's electronic states, and only rVV10 has long-range dispersion. Nothing relaxes, so it's more than a desorption energy. It can't be measured."], "members": [{"member": "1 in the cell, or 0.8 per nm²: HfBr₂ from atom 96, with 8 bonds to Hf and O", "note": "Its own record lists doubts.", "r²SCAN": 19.48, "r²SCAN+rVV10": 20.12, "PBEsol": 19.12, "RPBE": 16.42, "HSE06": 19.5}, {"member": "4 in the cell, or 3.1 per nm²: HfBr₂ from atom 97, with 7 bonds to Hf and O", "note": "Its own record lists doubts.", "r²SCAN": 19.05, "r²SCAN+rVV10": 19.78, "PBEsol": 18.7, "RPBE": 15.91, "HSE06": 19.01}, {"member": "7 in the cell, or 5.3 per nm²: HfBr₄ from atom 87, with 4 bonds to Br, Hf and O", "note": "Its own record lists doubts.", "r²SCAN": 6.49, "r²SCAN+rVV10": 7.24, "PBEsol": 6.18, "RPBE": 4.48, "HSE06": 6.11}], "agreement": {"margin": 0.1, "all methods": {"on_each_member's_sign": {"agree": 3, "disagree": 0}, "on_each_pair's_order": {"agree": 3, "disagree": 0}}, "r²SCAN+rVV10 against r²SCAN": {"on_each_member's_sign": {"agree": 3, "disagree": 0}, "on_each_pair's_order": {"agree": 3, "disagree": 0}, "mean_difference": 0.707, "mean_absolute_difference_as_percent_of_the_mean_size": 4.7, "mean_absolute_difference_in_changes_between_members_as_percent_of_their_mean_size": 0.8}, "PBEsol against r²SCAN": {"on_each_member's_sign": {"agree": 3, "disagree": 0}, "on_each_pair's_order": {"agree": 3, "disagree": 0}, "mean_difference": -0.34, "mean_absolute_difference_as_percent_of_the_mean_size": 2.3, "mean_absolute_difference_in_changes_between_members_as_percent_of_their_mean_size": 0.4}, "RPBE against r²SCAN": {"on_each_member's_sign": {"agree": 3, "disagree": 0}, "on_each_pair's_order": {"agree": 3, "disagree": 0}, "mean_difference": -2.74, "mean_absolute_difference_as_percent_of_the_mean_size": 18.2, "mean_absolute_difference_in_changes_between_members_as_percent_of_their_mean_size": 8.7}, "HSE06 against r²SCAN": {"on_each_member's_sign": {"agree": 3, "disagree": 0}, "on_each_pair's_order": {"agree": 3, "disagree": 0}, "mean_difference": -0.133, "mean_absolute_difference_as_percent_of_the_mean_size": 1.0, "mean_absolute_difference_in_changes_between_members_as_percent_of_their_mean_size": 3.1}}}]}